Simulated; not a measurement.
{"material": "amorphous Si₅₁B₄₉ oxynitride with 26% N", "nominal_atomic_percent": {"B": 19.19, "N": 15.82, "O": 45.02, "Si": 19.98}, "how_its_cells_were_made": "The learned potential PET-MAD-S 1.6 cooled 6 melts of about 101 atoms (starting temperature 4000 to 4400 K) at 110 to 120 K/ps, with its pressure corrected to DFT's, to 45% of their starting temperature, and then to 300 K in a few ps. VASP, in r²SCAN+rVV10 without spin, then relaxed each glass's atoms and volume at 0 K. Springs kept the hot anions from pairing. So fast a quench leaves more disorder than a real glass has, and the composition may really crystallise or unmix.", "caution": "Some of these results are doubtful; see the notes after them.", "cell": "Number 2 of 6. One cell's values scatter about the glass's.", "atoms_in_the_cell": {"B": 20, "N": 16, "O": 46, "Si": 20}, "structure": {"method": "A learned potential's quench, last relaxed in r²SCAN+rVV10 by our DFT code.", "cubic_cell_side_angstrom": 11.043, "positions_angstrom": {"B": [[2.14, 11.01, 6.67], [9.14, 7.45, 4.62], [6.53, 6.22, 1.57], [9.92, 10.53, 1.41], [0.35, 1.92, 6.83], [2.73, 0.37, 10.91], [10.58, 4.12, 6.05], [4.38, 5.69, 7.54], [1.87, 9.04, 8.36], [4.12, 4.02, 9.44], [9.21, 4.25, 2.03], [0.29, 5.35, 1.71], [2.04, 6.97, 1.3], [10.37, 5.68, 3.89], [6.8, 3.83, 3.45], [5.25, 2.14, 7.78], [5.95, 10.56, 5.86], [7.21, 2.58, 2.06], [6.93, 1.71, 6.11], [7.61, 0.52, 0.55]], "N": [[5.96, 2.78, 2.82], [9.31, 4.27, 0.55], [3.8, 5.3, 8.81], [8.53, 10.39, 0.9], [0.95, 4.34, 0.83], [4.62, 7.12, 7.61], [7.97, 3.75, 2.58], [5.93, 6.55, 2.65], [7.95, 2.56, 8.77], [10.33, 4.9, 2.68], [6.42, 4.61, 4.59], [10.33, 7.15, 3.83], [6.64, 0.82, 10.5], [5.12, 3.02, 8.95], [0.64, 6.75, 1.6], [5.71, 2.46, 6.43]], "O": [[10.23, 11.03, 9.6], [7.79, 1.53, 1.46], [9.66, 8.54, 10.3], [10.6, 9.48, 2.07], [9.16, 8.36, 5.62], [3.38, 9.63, 3.29], [3.43, 3.74, 10.61], [8.06, 6.68, 4.36], [3.3, 3.47, 2.05], [9.03, 9.35, 7.95], [5.25, 9.63, 9.51], [2.57, 8.07, 9.05], [9.62, 4.17, 7.19], [10.67, 0.58, 1.06], [3.67, 1.16, 3.21], [4.88, 9.35, 1.1], [3.93, 0.65, 10.35], [2.46, 9.97, 7.54], [2.93, 5.94, 1.09], [4.53, 4.9, 6.49], [7.04, 8.41, 10.9], [7.13, 5.96, 0.46], [1.38, 1.05, 7.03], [5.28, 0.79, 8.11], [9.72, 6.76, 7.68], [5.76, 9.46, 6.63], [0.52, 9.04, 8.53], [1.61, 0.76, 10.26], [7.01, 0.36, 6.08], [10.8, 4.95, 9.4], [2.62, 10.99, 5.4], [2.62, 10.75, 1.04], [8.12, 2.4, 6.0], [2.48, 8.24, 1.26], [5.64, 7.24, 5.2], [5.18, 10.83, 4.78], [6.74, 3.59, 10.94], [8.97, 7.67, 1.52], [0.45, 3.12, 6.09], [7.26, 7.45, 7.29], [10.2, 1.64, 7.38], [4.69, 7.3, 10.45], [10.81, 2.48, 10.18], [8.22, 5.31, 9.3], [4.03, 3.37, 4.53], [10.43, 5.09, 5.15]], "Si": [[10.15, 9.52, 9.1], [8.5, 8.75, 0.38], [3.83, 7.03, 9.11], [3.69, 10.93, 4.2], [2.67, 4.34, 0.86], [5.21, 3.83, 5.53], [9.58, 5.37, 8.44], [5.47, 8.67, 10.8], [5.79, 7.86, 6.68], [4.25, 2.67, 3.09], [6.48, 6.3, 4.2], [8.76, 7.99, 7.14], [7.89, 4.72, 10.79], [8.84, 2.54, 7.45], [3.37, 9.48, 1.69], [5.29, 0.19, 9.64], [6.64, 2.48, 9.75], [10.78, 3.97, 10.74], [0.04, 0.95, 10.57], [10.44, 7.83, 2.25]]}}, "density": {"method": "The volume that VASP's r²SCAN+rVV10 gave after the learned potential's quench.", "known_error": "It was 4% from the measured density (root mean square) in 45 oxide glasses and dense films.", "g_per_cm3": 2.14}, "thermal_conductivity": {"method": "Calculated by the harmonic theory of Allen and Feldman, in r²SCAN+rVV10 without spin, by our plane-wave PAW DFT code. That relaxed the cell's atoms again at its volume, to 0.003 eV/Å, and found its force constants by perturbation theory, at 500 eV and Γ. They were interpolated to 4×4×4 wavevectors, with the long-ranged forces of the Born charges. A mode's diffusivity sums its couplings to the others by the heat flux, and we gave that sum's delta function a Gaussian's standard deviation of 1.9 meV, which is four spacings of the lower half of the modes. The modes have Bose–Einstein statistics, and the structure is frozen at every temperature. Anharmonicity, the long free paths of sound waves, any electrons' heat and a film's interfaces are left out.", "known_error": "It usually reads low, and it failed its check on films. For about 55 bulk oxide glasses at room temperature, it gave a median 0.8 of the measured value, and 0.65 to 1.1 for eight in ten. About a quarter of those were measured as diffusivities, which we multiplied by our own heat capacities. For 19 oxide and nitride films the median was 0.8 too, but that range was 0.5 to 1.6, and it predicted the changes between one laboratory's films no better than assuming none. In–Zn and In–Ga–Zn oxides read 0.45 to 0.75, and no oxide of Hf or Zr could be checked. Other temperatures are nearly unchecked, and the cold values can be much lower still, as Si₃N₄'s was at 100 K.", "at_300_k_w_per_m_k": 0.877, "along_x_y_and_z_at_300_k_w_per_m_k": [0.801, 0.961, 0.87], "by_temperature_w_per_m_k": {"100 K": 0.398, "150 K": 0.57, "200 K": 0.7, "250 K": 0.799, "300 K": 0.877, "400 K": 0.989, "500 K": 1.06, "600 K": 1.12}}, "dielectric_response": {"method": "Perturbation theory in r²SCAN+rVV10 by our DFT code, on a shifted 2×2×2 mesh, with the ions' part from the harmonic modes at Γ. One soft mode can dominate that part in a cell.", "known_error": "These weren't themselves checked against measurements. In 356 oxide cells both constants were a median 2% above those of a method in VASP, whose static constant erred by about 25% against measured oxides. That one was 1.6 to 1.8 times too high for five of nine films with much La or Zr, and only 0.4 to 0.6 of the four highest measured constants, those of Nb₂O₅, SrTa₂O₆, LaLuO₃ and a bismuth borate.", "electronic_dielectric_constant": 2.46, "static_dielectric_constant": 4.29, "mean_born_charges_e": {"B": 2.18, "N": -1.95, "O": -1.68, "Si": 3.26}}, "notes_on_the_results": {"caution": ["In this cell, as last relaxed in r²SCAN+rVV10 by our DFT code, boron has only two neighbours within 2 Å at 1 of 20 sites. The learned potential's fast quench often leaves such atoms, which a real glass needn't have. In r²SCAN+rVV10, cells with them typically have a harmonic mode at 1,800 to 2,100 cm⁻¹, which cells without them lack."]}, "run_times": ["r²SCAN+rVV10 relaxation, perturbation theory with a field and Allen–Feldman sums in our DFT code (102 atoms): 391 s on 16 vCPUs (AMD EPYC)."]}